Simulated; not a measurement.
{"material": "amorphous As₂₁S₇₉", "nominal_atomic_percent": {"As": 21.0, "S": 79.0}, "how_its_cells_were_made": "A learned potential (a NEP) cooled 6 melts of about 100 atoms (starting temperature 1200 K) at 0.7 K/ps, under 0.3 GPa, and another, PET-MAD, annealed them. VASP, in r²SCAN+rVV10 without spin, then relaxed each glass's atoms and volume at 0 K. The melts were cooled under a load, which was chosen to bring six trial glasses near their measured densities. So fast a quench leaves more disorder than a real glass has, and the composition may really crystallise or unmix.", "cell": "Number 5 of 6. One cell's values scatter about the glass's.", "atoms_in_the_cell": {"As": 22, "S": 81}, "structure": {"method": "A learned potential's quench, last relaxed in r²SCAN+rVV10 by our DFT code.", "cubic_cell_side_angstrom": 14.004, "positions_angstrom": {"As": [[7.69, 11.27, 6.75], [4.64, 11.27, 9.48], [9.82, 8.69, 5.95], [5.16, 2.41, 0.57], [0.63, 4.72, 2.1], [3.49, 6.19, 2.04], [4.54, 2.01, 11.27], [12.4, 7.24, 4.8], [9.05, 4.2, 10.9], [1.68, 12.29, 1.7], [1.24, 6.41, 9.85], [11.96, 9.99, 0.53], [7.74, 0.86, 5.06], [7.73, 4.93, 0.33], [7.16, 12.01, 2.66], [12.58, 4.06, 9.74], [10.39, 5.21, 2.72], [1.64, 12.45, 10.87], [1.24, 4.47, 6.12], [7.48, 3.98, 4.8], [0.89, 1.42, 5.92], [12.97, 12.25, 7.29]], "S": [[3.55, 13.22, 9.77], [11.11, 4.9, 11.34], [6.96, 7.94, 4.26], [0.86, 11.38, 5.99], [1.91, 10.4, 7.33], [6.15, 7.81, 13.09], [3.25, 9.94, 10.76], [1.27, 0.08, 12.41], [10.76, 13.52, 13.44], [2.74, 11.13, 12.34], [13.97, 8.95, 0.74], [5.38, 0.25, 12.54], [7.4, 4.74, 6.97], [1.64, 3.28, 11.98], [6.34, 9.46, 7.11], [10.96, 4.4, 0.69], [12.23, 8.96, 8.51], [8.73, 8.94, 3.94], [0.7, 1.51, 1.37], [12.78, 10.96, 9.07], [10.56, 8.58, 13.41], [13.04, 11.19, 12.91], [11.74, 9.43, 4.99], [12.78, 7.7, 11.55], [5.99, 2.28, 4.78], [0.48, 8.4, 10.79], [6.2, 2.45, 9.76], [9.25, 2.55, 5.05], [13.44, 5.91, 8.61], [11.2, 8.39, 10.07], [6.39, 11.49, 10.93], [9.3, 3.23, 0.58], [11.58, 12.32, 12.0], [8.93, 9.11, 0.47], [6.19, 4.03, 1.75], [7.62, 10.12, 10.01], [0.8, 1.68, 11.11], [5.49, 13.55, 2.61], [5.13, 3.66, 12.67], [5.63, 5.66, 6.8], [5.06, 2.54, 8.02], [0.94, 2.84, 7.68], [3.2, 11.26, 3.12], [8.54, 6.34, 1.87], [1.5, 6.54, 3.15], [2.18, 2.95, 4.77], [11.89, 1.23, 13.68], [13.1, 4.24, 5.26], [7.75, 0.42, 7.31], [9.65, 2.74, 9.22], [2.61, 7.31, 8.19], [13.46, 0.06, 8.21], [4.22, 12.76, 4.04], [5.65, 7.66, 11.02], [8.83, 11.19, 8.73], [13.83, 3.89, 13.05], [10.78, 12.32, 6.43], [0.31, 9.52, 2.73], [1.53, 8.33, 6.83], [12.63, 1.33, 1.6], [11.9, 6.88, 2.58], [6.69, 11.35, 0.48], [8.45, 10.99, 13.59], [6.26, 13.03, 7.2], [11.03, 3.75, 8.12], [2.76, 4.12, 1.53], [12.91, 2.19, 5.03], [4.52, 8.62, 14.0], [8.92, 13.38, 2.19], [4.21, 4.33, 7.88], [6.29, 5.89, 10.36], [5.68, 9.27, 5.16], [10.52, 6.52, 5.85], [10.52, 12.44, 3.04], [8.34, 6.13, 9.91], [13.82, 11.52, 2.77], [10.9, 13.55, 4.82], [1.66, 0.32, 2.72], [0.13, 5.64, 14.0], [3.01, 7.22, 0.04], [6.83, 1.07, 13.74]]}}, "density": {"method": "The volume that VASP's r²SCAN+rVV10 gave after the learned potential's quench.", "known_error": "It was about 4% under the measured density in 32 chalcogenide glasses and films.", "g_per_cm3": 2.57}, "thermal_conductivity": {"method": "Calculated by the harmonic theory of Allen and Feldman, in r²SCAN+rVV10 without spin, by our plane-wave PAW DFT code. That relaxed the cell's atoms again at its volume, to 0.003 eV/Å, and found its force constants by perturbation theory, at 300 eV and Γ. They were interpolated to 4×4×4 wavevectors, with the long-ranged forces of the Born charges. A mode's diffusivity sums its couplings to the others by the heat flux, and we gave that sum's delta function a Gaussian's standard deviation of 0.58 meV, which is four spacings of the lower half of the modes. The modes have Bose–Einstein statistics, and the structure is frozen at every temperature. Anharmonicity, the long free paths of sound waves, any electrons' heat and a film's interfaces are left out.", "known_error": "It usually reads low, and it failed its check on changes. For about 35 chalcogenide glasses and films at room temperature, it gave a median of about 0.75 of the measured value, and 0.6 to 1.15 for eight in ten. Most bulk selenides read about 0.7, as did Ge₂Sb₂Te₅, the best-measured film, while one laboratory's films and two Te-rich glasses mostly read high. It followed the changes among bulk Ge–Ga–Se glasses, but among like tellurides it did worse than assuming none. Other temperatures are unchecked, and many such glasses soften or crystallise below 600 K.", "at_300_k_w_per_m_k": 0.158, "along_x_y_and_z_at_300_k_w_per_m_k": [0.166, 0.16, 0.148], "by_temperature_w_per_m_k": {"100 K": 0.14, "150 K": 0.15, "200 K": 0.154, "250 K": 0.157, "300 K": 0.158, "400 K": 0.16, "500 K": 0.161, "600 K": 0.161}}, "dielectric_response": {"method": "Perturbation theory in r²SCAN+rVV10 by our DFT code, on one shifted k-point, with the ions' part from the harmonic modes at Γ. One soft mode can dominate that part in a cell.", "known_error": "These weren't checked against measurements, and defect levels in a quenched cell's gap can inflate them. In 99 chalcogenide cells the electronic constant was a median 6% above that of a method in VASP, and the static one 9%.", "electronic_dielectric_constant": 5.42, "static_dielectric_constant": 6.64, "mean_born_charges_e": {"As": 1.68, "S": -0.46}}, "run_times": ["r²SCAN+rVV10 relaxation, perturbation theory with a field and Allen–Feldman sums in our DFT code (103 atoms): 709 s on 16 vCPUs (AMD EPYC)."]}